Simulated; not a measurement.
{"formula": "Hf6CrAl2", "space_group": "P-62m", "property": "magnetic ground state among collinear orders", "method": {"name": "r²SCAN", "program": "dft", "known_error": "On metals of V to Ni other than oxides and halides in our tests, it told rightly whether a magnet has a net moment or is an antiferromagnet in 82 of 96, made strong magnets' net moments 14% too large on average, and gave moments to 13 of 22 that have no magnetic order. Its competing phases and elements may have used any of our builds. Put on one zero, their energies agreed within 0.13 meV per atom in nine of ten, but about one magnetic run in fifty ended in another state."}, "notes": ["The moments are spins alone, and a site's is that within a sphere whose radius is about 0.4 of its atom's shortest bond.", "A label such as Hf1 counts that element's sites, in the structure's order.", "The values with spin–orbit coupling rest on a further run, with no atom moved and the spins started along c. All the others leave it out.", "r²SCAN puts the magnetic metals Cr, Fe and Co too low in energy beside many of their compounds, so one that has been made can seem unstable, most of all where that element is among its competing phases.", "Plain r²SCAN's moments in the antiferromagnetic metals that we tested were about right where the measured ones are large, but 1 to 2 μB too high where those are about 2 μB or less. Plain r²SCAN also gives moments, small or large, to many metals that have no magnetic order."], "caution": "Some of these results are doubtful; see the notes after them.", "structure": {"cell": {"a": 7.873, "c": 3.356}, "sites": [["Hf", "3f", 0.3892, 0, 0], ["Hf", "3g", 0.7368, 0, 0.5], ["Cr", "1a", 0, 0, 0], ["Al", "2d", "1/3", "2/3", 0.5]], "relaxed_in": "r²SCAN", "starting_structure": "a calculated one from the Alexandria database"}, "values": {"magnetic_order": "antiferromagnetic", "kind_of_order_is_decided_in_this_method": true, "net_moment_μB_per_formula_unit": 0.0, "site_moments_μB": {"Hf1": [0.32, -0.32, 0.25, -0.25], "Cr": [2.53, -2.53]}, "with_spin_orbit": {"sizes_of_spin_moments_μB": {"Hf": {"from": 0.0, "to": 0.32}, "Cr": 2.54}}, "without_it_on_the_same_k_points": {"sizes_of_spin_moments_μB": {"Hf": {"from": 0.0, "to": 0.32}, "Cr": 2.54}}, "list_of_orders": [{"order": "the ground state's order (spins opposed in all of the Cr–Cr pairs at 3.36 Å and 2/3 at 7.87 Å)", "energy_meV_per_magnetic_atom": -231}, {"order": "spins opposed in all of the Cr–Cr pairs at 3.36 Å and none at 7.87 Å", "energy_meV_per_magnetic_atom": -159}, {"order": "spins opposed in half of the Cr–Cr pairs at 3.36 Å and 2/3 at 7.87 Å", "energy_meV_per_magnetic_atom": -110}, {"order": "spins opposed in none of the Cr–Cr pairs at 3.36 Å and 2/3 at 7.87 Å", "energy_meV_per_magnetic_atom": -28}, {"order": "parallel spins", "energy_meV_per_magnetic_atom": 0}]}, "ground_state": {"method": "r²SCAN", "program": "dft", "energy_above_hull_meV_per_atom": 57}, "notes_on_the_results": {"notes": ["By their coarse meshes of k-points, the list's energies can be several meV off.", "Spins are opposed in all of the Cr–Cr pairs at 3.36 Å. The spins form alternating (101) layers, 3.0 Å apart.", "This is the lowest state found from 17 collinear starts. The list's distances and energies, per Cr, are from rougher runs with fewer k-points, on one structure close to the final one. With the two compared states relaxed and with the full k-points, this state lies 155 meV per Cr below parallel spins."]}}